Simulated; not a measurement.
{"formula": "EuHf2N3", "space_group": "P-3m1", "property": "band gap", "method": {"name": "HSE06, without phonons or spin–orbit coupling", "program": "dft", "known_error": "In our tests HSE06 left no gap in two magnets that are measured to have one of about 1 eV or more."}, "notes": ["The calculation keeps the crystal's symmetry, so it could miss a gap that needs orbitals or charges to order, or atoms to pair.", "The remaining notes are on the crystal's structure and ground state.", "r²SCAN puts Eu's filled 4f levels too high, which narrows the gap of a compound of divalent Eu or closes it, and its volume can be 5% too small.", "r²SCAN can choose the wrong magnetic order in a metal."], "values": {"band_gap_eV": 0.0}, "structure": {"cell": {"a": 3.268, "c": 8.411}, "sites": [["Eu", "1a", 0, 0, 0], ["Hf", "2d", "1/3", "2/3", 0.339], ["N", "1b", 0, 0, 0.5], ["N", "2d", "1/3", "2/3", 0.7925]], "relaxed_in": "r²SCAN", "starting_structure": "a guess, made by putting other elements into another crystal's structure, and relaxing or resizing it with learned potentials"}, "ground_state": {"method": "r²SCAN", "program": "dft", "energy_above_hull_meV_per_atom": 0, "band_gap_eV": 0.0, "band_gap_with_spin_orbit_eV": 0.0, "magnetic_order": "ferromagnetic"}, "notes_on_the_results": {"notes": ["Neither spin has a gap at the Fermi level in HSE06."]}, "run_times": {"this_property": ["HSE06 single point with band energies, 2 runs (6 atoms, 243 k-points, bands at 10 k-points, spin-polarised): 49 to 55 s each on 16 vCPUs (Intel Xeon).", "PBEsol+U single point, 2 runs (6 atoms, 36 k-points, spin-polarised): 7 s each on 4 vCPUs (Intel Xeon).", "PBEsol+U search for the lowest filling of the orbitals (6 atoms, 36 k-points, spin-polarised, light settings): 9 s on 4 vCPUs (Intel Xeon).", "Together these used 29 vCPU-minutes."]}}